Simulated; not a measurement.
{"formula": "AgZn2AlTe4", "space_group": "I-42m", "property": "Bader charges", "method": {"name": "r²SCAN+rVV10, with Bader's analysis of the density", "program": "our DFT code", "known_error": "In our tests on over 100 crystals, our DFT code's and VASP's mean charges of an element differed by 0.01 e in the median, and by about 0.3 e at most, in perchlorates, where our DFT code's match a calculation with all the electrons."}, "notes": ["A Bader charge is not an oxidation state: in a salt it's usually smaller, and in an alloy it also counts how the atoms share the space.", "Our own script averages the atoms' charges, and gives any maximum of the density on a bond between two like atoms of a non-metal or metalloid to those atoms.", "The values leave out spin–orbit coupling.", "The remaining notes are on the crystal's structure and ground state.", "r²SCAN+rVV10 puts Cu's and Ag's filled d levels too high, so such a compound's gap is typically 0.6 to 1.1 eV too narrow, and can close.", "With spin–orbit coupling a gap in r²SCAN+rVV10 is usually too narrow, so it needn't be nearer the real one than the gap without."], "values": {"mean_charges_e": {"Ag": 0.13, "Zn": 0.61, "Al": 2.0, "Te": -0.84}, "mean_basin_volumes_Å3": {"Ag": 24.7, "Zn": 17.0, "Al": 8.4, "Te": 41.6}}, "structure": {"cell": {"a": 6.202, "c": 12.132}, "sites": [["Ag", "2a", 0, 0, 0], ["Zn", "4d", 0, 0.5, 0.25], ["Al", "2b", 0, 0, 0.5], ["Te", "8i", 0.2405, 0.2405, 0.3718]], "relaxed_in": "r²SCAN+rVV10", "starting_structure": "a calculated one, made by putting other elements into a structure from the Materials Project or the Crystallography Open Database and relaxing it with the learned potential PET-OMat"}, "ground_state": {"method": "r²SCAN+rVV10", "program": "our DFT code", "energy_above_hull_meV_per_atom": 5, "magnetic_order": "none"}, "run_times": {"this_property": ["Our DFT code, r²SCAN+rVV10 single point with Bader charges (8 atoms, 200 k-points): 15 s on 4 vCPUs (AMD EPYC)."]}}